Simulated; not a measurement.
{"title": "On bare α-Al₂O₃(0001), one Al atom takes 2 Me₂amd", "sort": "removal by an acid", "process": "A model of a step in thermal atomic layer etching. Materials and reagents are varied systematically, so this pair needn't be a known or workable etch.", "surface": "bare α-Al₂O₃(0001). The reacting atom is one of the top Al atoms, chosen for its low coordination. It starts with 3 O as neighbours.", "notation": "Each energy is that of its equation's right side less the left, so it's negative where energy is released. What isn't in square brackets is a gas. Me₂amd is N,N'-dimethylacetamidinate.", "series": [{"series": "On oxides, a metal atom takes 2 Me₂amd", "what_changes": "the surface", "here": "bare α-Al₂O₃(0001)"}, {"series": "On bare α-Al₂O₃(0001), one Al atom takes 2 of an anionic ligand", "what_changes": "the ligand", "here": "Me₂amd"}, {"series": "On bare α-Al₂O₃(0001), one Al atom takes one Me₂amd after another", "what_changes": "their number", "here": 2}], "method": {"slab": "The slab was cut from the bulk crystal, with 4 Al–O₃–Al layers, of which the lowest is held. Its back is bare and relaxed. For this record DFT relaxed all but the 35 held atoms of the slab's 140 (Al₅₆O₈₄), in a periodic cell of 12.58 by 12.58 Å at 120° (1.37 nm²) that is 27.5 Å high.", "dft": "Plane-wave PAW DFT in our DFT code, with a cutoff of 570 eV (around which the plane waves fade out), the Γ point alone, Gaussian smearing of 0.02 eV and a dipole correction. Each gas is one molecule in a box, at the same cutoff. Structures were converged on r²SCAN+rVV10's own forces, to 0.03 eV/Å unless a doubt says otherwise, by our optimiser, in which a learned potential only chooses the next point. Each energy is then a single point with a search for lower electronic states, magnetic ones included. The values in HSE06-D3(BJ), rev-vdW-DF2, RPBE and ωB97M-V are such single points on r²SCAN+rVV10's structures, and not those methods' own minima or saddles. RPBE has no dispersion term, so can put a state that dispersion binds, as it does a large adsorbed molecule, far too high.", "search": "Each changed surface was searched with the potential PET-MAD-S 1.6, learned from r²SCAN without spin, with D3(BJ) added, in 480 to 672 relaxations from random starts, short hot dynamics, ligands placed anew, hops of anions and hops of protons. Only forms in which every ligand is whole and bonded to the reacting atom, and no other metal atom has moved by over 1.6 Å, were counted. Those counts include a deeper search, from new starts and with more moves of anions, for the surface with 1 Me₂amd on its Al atom and 1 H on its O atoms and the surface with 2 Me₂amd on its Al atom and 2 H on its O atoms. Molecules' shapes and spins were searched with the learned potential OrbMol-v2. DFT relaxed the lowest one or few of each, and its own lowest is given. A lower form may exist."}, "known_errors": ["This sort missed our check against whether acetylacetone etches oxide powders continuously, a little or not at all, which tests only an order. Over 9 cases, the energy of an atom's whole removal from one flat face in r²SCAN+rVV10 put 7 of 20 like pairs (35%) in the measured order, where the mark was 75% and chance gives 50%. So these energies alone don't tell which oxides an acid etches. No other acid was tested. Split afterwards, 4 of 6 pairs of one valence were right, but only 3 of the other 14. The likely reason is that these energies lack the entropy of the gas that is used up, and so favour a metal that takes more ligands.", "A search with twice the effort and another seed led DFT to a form of one of the changed surfaces over 0.1 eV lower in 11 of 46 repeated cases (by up to 1.33 eV). Those repeats were made without any deeper search. On halides, slabs with 1.5 to 2.1 times the atoms changed 12 cases' energies by 0.076 eV on average (2.1% of their mean size), and by at most 0.22. VASP, on the same structures and where it found the same total moments, changed 26 cases' energies by 0.035 eV on average (1.3% of their mean size), and by at most 0.18. A finer k-mesh changed 24 cases' energies by 0.007 eV on average (0.2% of their mean size), and by at most 0.08.", "With two or more ligands on the atom, one search alone can miss a far lower form. ", "Molecules and crystals passed our check of the changes between like cases, against measured or tabulated enthalpies, which include the vibrations that these energies lack. r²SCAN+rVV10's mean errors, with their shares of the enthalpies' mean size, were 0.17 eV (5%) for 19 sublimations of halides, 0.10 eV (9%) for 13 gaseous dimers and adducts, 0.31 eV (33%) for 9 gas reactions that each exchange two to four F for Cl (half of it from InF₃ alone) and 0.33 eV (35%) for 4 reactions that form gaseous acetylacetonates. In the first two groups its values mostly lie above the enthalpies. On r²SCAN+rVV10's structures the four shares were 4, 8, 50 and 52% in HSE06-D3(BJ); 11, 10, 39 and 46% in rev-vdW-DF2; 43, 42, 41 and 53% in RPBE; 4, 5, 35 and 24% in ωB97M-V.", "Energies are electronic ones, extrapolated to no smearing, with no zero-point, thermal or entropy terms and no spin–orbit coupling. They hold for this slab and coverage, and the slab's size wasn't varied for this case.", "These are differences between minima. No barrier was calculated, nor any decomposition of the ligands, and each gas is the one written molecule, though some would condense or form larger ones."], "values": [{"quantity": "energy to take up the last ligand from its acid", "definition": "[the surface with 1 Me₂amd on its Al atom and 1 H on its O atoms] + H(Me₂amd) → [the surface with 2 Me₂amd on its Al atom and 2 H on its O atoms]", "eV": {"r²SCAN+rVV10": -2.84, "HSE06-D3(BJ)": -2.96, "rev-vdW-DF2": -2.62, "RPBE": -1.21, "ωB97M-V": -2.96}, "agreement": "The 4 methods with dispersion agree on the sign, and span 0.34 eV, or 12% of r²SCAN+rVV10's value. RPBE, without dispersion, has the same sign as r²SCAN+rVV10."}], "notes": ["In the search for the surface with 1 Me₂amd on its Al atom and 1 H on its O atoms, the learned potential met a form 0.21 eV below its own lowest, in which a proton went back to a ligand or to a metal atom, and which DFT didn't calculate. That form was passed over, so the state may be metastable.", "With 2 Me₂amd, the Al atom has moved 2.8 Å from its site."], "states": {"about": "All of these are r²SCAN+rVV10's, unless a key names another method. An atom's number is its place in the cell, and a bonded neighbour is any atom within about 1.3 times the sum of the covalent radii. A slab's gap and edges are those of the whole thin slab at its k-points, surface states and underside included, so they aren't the material's own. The dipole is the whole cell's, and is positive where its positive end is on top. Numbers differ from state to state. Positions are those of the reacting atom, its ligands and their bonded neighbours, or of the atoms around a vacancy, with the vacuum along +z.", "each": [{"state": "the starting surface", "formula": "Al₅₆O₈₄", "bonded_neighbours_Å": {"Al139": "O130 1.69, O126 1.69, O118 1.69"}, "bonds_that_tie_it_to_the_surface_Å": {"Al139": [1.69, 1.69, 1.69]}, "bader_charges_e": {"Al139": 2.55}, "gap_eV": {"r²SCAN+rVV10": 5.37, "HSE06-D3(BJ)": 6.18}, "band_edges_from_the_vacuum_eV": {"r²SCAN+rVV10": {"highest_filled": -6.65, "lowest_empty": -1.28}, "HSE06-D3(BJ)": {"highest_filled": -7.37, "lowest_empty": -1.19}}, "dipole_e_Å": 0.01, "positions_Å": "O118 10.56 3.56 12.62; O126 8.71 5.81 12.62; O130 7.69 3.08 12.62; Al139 8.98 4.15 12.76"}, {"state": "the surface with 1 Me₂amd on its Al atom and 1 H on its O atoms", "formula": "Al₅₆C₄H₁₀N₂O₈₄", "other_starts_relaxed_by_dft_lie_higher_by_eV": [0.05], "bonded_neighbours_Å": {"Al139": "O126 1.71, O118 1.74, O133 1.80, N146 1.86", "H141": "O130 0.96"}, "bonds_that_tie_it_to_the_surface_Å": {"Al139": [1.71, 1.74, 1.8]}, "ligands'_bonds_to_metal_atoms_Å": ["Me₂amd: N142–Al135 1.91, N146–Al139 1.86"], "rise_from_its_starting_place_Å": 0.72, "bader_charges_e": {"Al139": 2.56, "N142": -1.44, "N146": -1.47, "sum over the ligands": -0.82}, "gap_eV": {"r²SCAN+rVV10": 4.63, "HSE06-D3(BJ)": 5.57}, "dipole_e_Å": 0.78}, {"state": "the surface with 2 Me₂amd on its Al atom and 2 H on its O atoms", "formula": "Al₅₆C₈H₂₀N₄O₈₄", "other_starts_relaxed_by_dft_lie_higher_by_eV": [0.08, 0.1, 0.14], "bonded_neighbours_Å": {"Al139": "O126 1.79, O133 1.91, O119 1.94, N157 1.96, N146 2.05, N142 2.20, C144 2.55", "H141": "O130 0.96", "H172": "O118 0.97"}, "bonds_that_tie_it_to_the_surface_Å": {"Al139": [1.79, 1.91, 1.94]}, "ligands'_bonds_to_metal_atoms_Å": ["Me₂amd: N142–Al135 1.94, N142–Al139 2.20, N146–Al139 2.05", "Me₂amd: N157–Al139 1.96, N161–Al140 1.89"], "rise_from_its_starting_place_Å": 1.08, "bader_charges_e": {"Al139": 2.57, "N142": -1.49, "N146": -1.4, "N157": -1.44, "N161": -1.47, "sum over the ligands": -1.65}, "gap_eV": {"r²SCAN+rVV10": 3.95, "HSE06-D3(BJ)": 4.87}, "band_edges_from_the_vacuum_eV": {"r²SCAN+rVV10": {"highest_filled": -4.92, "lowest_empty": -0.97}, "HSE06-D3(BJ)": {"highest_filled": -5.49, "lowest_empty": -0.63}}, "dipole_e_Å": 0.8, "positions_Å": "O118 10.52 3.59 12.55; O119 9.66 8.18 12.77; O126 8.86 5.83 12.59; O130 7.73 3.12 12.59; O133 11.27 6.26 12.53; Al135 12.57 7.30 13.12; Al139 9.90 6.58 13.84; Al140 8.06 8.87 13.21; H141 7.35 3.07 13.47; N142 11.72 7.26 14.87; C143 11.92 8.45 15.72; C144 11.77 6.01 15.47; C145 12.88 5.60 16.39; N146 10.84 5.23 15.06; C147 10.83 3.82 15.41; H148 11.19 8.47 16.53; H149 12.93 8.50 16.16; H150 11.79 9.33 15.10; H151 13.55 4.95 15.82; H152 13.45 6.46 16.74; H153 12.51 5.03 17.24; H154 10.85 3.69 16.49; H155 11.69 3.30 14.97; H156 9.94 3.35 15.00; N157 8.57 6.89 15.25; C158 8.05 5.63 15.78; C159 8.15 8.02 15.81; C160 7.62 8.04 17.22; N161 8.16 9.12 15.08; C162 7.93 10.43 15.68; H163 8.09 4.88 14.99; H164 8.62 5.25 16.64; H165 7.00 5.72 16.07; H166 8.01 8.91 17.74; H167 6.53 8.14 17.21; H168 7.89 7.15 17.77; H169 8.64 10.63 16.49; H170 8.08 11.18 14.90; H171 6.92 10.53 16.08; H172 9.61 3.91 12.60"}, {"state": "H(Me₂amd)", "formula": "C₄H₁₀N₂", "other_starts_relaxed_by_dft_lie_higher_by_eV": [0.05], "bonded_neighbours_Å": {"H1": "N2 1.00"}, "bader_charges_e": {"H1": 0.39, "N6": -1.24}}]}, "run_times": ["r²SCAN+rVV10 relaxation in our DFT code, with the learned potential PET-MAD choosing the steps, 7 runs (140 to 172 atoms): 36 to 266 s each on 16 vCPUs (AMD EPYC, Intel Xeon).", "r²SCAN+rVV10 single point in our DFT code, with a search for lower electronic states, 7 runs (140 to 172 atoms): 47 to 214 s each on 16 vCPUs (AMD EPYC, Intel Xeon).", "search for low forms with the learned potential PET-MAD and D3(BJ), 6 runs (142 to 172 atoms): 1,704 to 5,257 s each on 16 vCPUs (AMD EPYC, Intel Xeon).", "search for low forms with the learned potential PET-MAD and D3(BJ) (140 atoms): 2,277 s on 32 vCPUs (Intel Xeon).", "rev-vdW-DF2 single point in our DFT code, with a search for lower electronic states, 3 runs (140 to 172 atoms): 32 to 104 s each on 16 vCPUs (AMD EPYC, Intel Xeon).", "RPBE single point in our DFT code, with a search for lower electronic states, 3 runs (140 to 172 atoms): 20 to 103 s each on 16 vCPUs (AMD EPYC, Intel Xeon).", "HSE06-D3(BJ) single point in our DFT code, with a search for lower electronic states (140 atoms): 16 s on one H200.", "ωB97M-V single point in our DFT code, with a search for lower electronic states (140 atoms): 20 s on one H200.", "HSE06-D3(BJ) single point in our DFT code, with a search for lower electronic states, 2 runs (156 to 172 atoms): 356 to 604 s each on 16 vCPUs (Intel Xeon).", "ωB97M-V single point in our DFT code, with a search for lower electronic states, 2 runs (156 to 172 atoms): 893 to 1,905 s each on 16 vCPUs (AMD EPYC, Intel Xeon).", "search for a molecule's low forms with the learned potential OrbMol-v2 (16 atoms): 80 s on 8 vCPUs (AMD EPYC).", "r²SCAN+rVV10 relaxation of a molecule in our DFT code, with the learned potential OrbMol-v2 choosing the steps, 2 runs (16 atoms): 28 to 30 s each on 16 vCPUs (AMD EPYC).", "r²SCAN+rVV10 single point of a molecule in our DFT code, with a search for lower electronic states, 2 runs (16 atoms): 45 to 47 s each on 8 vCPUs (AMD EPYC).", "rev-vdW-DF2 single point of a molecule in our DFT code, with a search for lower electronic states (16 atoms): 47 s on 8 vCPUs (AMD EPYC).", "RPBE single point of a molecule in our DFT code, with a search for lower electronic states (16 atoms): 29 s on 8 vCPUs (AMD EPYC).", "HSE06-D3(BJ) single point of a molecule in our DFT code, with a search for lower electronic states (16 atoms): 27 s on 16 vCPUs (AMD EPYC).", "ωB97M-V single point of a molecule in our DFT code, with a search for lower electronic states (16 atoms): 129 s on 16 vCPUs (AMD EPYC)."]}